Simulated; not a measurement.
{"formula": "Mg14CrBi", "space_group": "Amm2", "property": "orbital make-up of the electronic states", "method": {"name": "r²SCAN, with Löwdin's projections of the states", "program": "our DFT code", "known_error": "In our tests on 61 crystals, our DFT code and VASP agreed within 0.05 eV on a centre and 1 point on a share nine times in ten, but another choice of orbitals often changes a share by 10 to 60% of itself, and typically moves a centre by 0.1 eV, or by 0.3 for an early metal's d and 0.7 for a metal's p."}, "notes": ["Our DFT code projects the states on free atoms' orbitals, made orthogonal by Löwdin's method, and our own script averages over energy, so counts and shares are approximate.", "A shell's centre is the mean energy of the middle 80% of its filled states, over all its element's atoms, and its marks are the means around their 10% and 90% points. Its count includes its share of the bonds, so a formally empty shell has one too.", "Energies are from the Fermi level, and states are counted down to −17 eV. A shell may have gaps between its marks, so its centre is a mean and needn't be a level. Weight in a distant band can pull a mark far out, and the centre too.", "Densities of states are of both spins, and are converged to about 5%, except beside narrow peaks and in dips. Those at the Fermi level are averaged over about 0.1 eV, so beside a steep edge they take in its tail.", "These states are calculated without spin–orbit coupling, which would split Bi 6p.", "The remaining notes are on the crystal's structure and ground state.", "r²SCAN puts the magnetic metals Cr, Fe and Co too low in energy beside many of their compounds, so one that has been made can seem unstable, most of all where that element is among its competing phases.", "r²SCAN can give a metal moments that are too large, or that the real one lacks, and can choose the wrong order."], "caution": "Some of these results are doubtful; see the notes after them.", "structure": {"cell": {"a": 10.317, "b": 6.347, "c": 10.986}, "sites": [["Mg", "2a", 0, 0, 0], ["Mg", "2a", 0, 0, 0.4995], ["Mg", "4c", 0.2455, 0, 0.6691], ["Mg", "4c", 0.2533, 0, 0.1647], ["Mg", "4d", 0, 0.249, 0.2505], ["Mg", "4e", 0.5, 0.251, 0.7491], ["Mg", "8f", 0.2513, 0.2442, 0.9166], ["Cr", "2b", 0.5, 0, 0.9999], ["Bi", "2b", 0.5, 0, 0.502]], "relaxed_in": "r²SCAN", "starting_structure": "a calculated one from the Alexandria database"}, "values": {"filled_shells": {"Cr 3d": {"electrons_per_atom": 5.1, "centre_eV": -1.89, "lower_mark_eV": -2.9, "upper_mark_eV": -1.0}, "Bi 6s": {"electrons_per_atom": 1.9, "centre_eV": -11.5, "lower_mark_eV": -11.8, "upper_mark_eV": -6.1}, "Bi 6p": {"electrons_per_atom": 4.5, "centre_eV": -3.45, "lower_mark_eV": -5.6, "upper_mark_eV": -1.1}}, "states_at_the_fermi_level_per_eV_per_atom": 0.36, "mean_states_per_eV_per_atom_in_ranges_from_the_fermi_level": {"−1.5 to 0 eV": 0.41, "−0.3 to 0 eV": 0.37, "0 to 0.3 eV": 0.34, "0 to 1.5 eV": 0.42}, "shares_at_the_fermi_level_percent": {"Bi 6p": 7, "Cr 3d": 6, "the rest": 87}, "states_at_the_fermi_level_per_eV_per_atom_of_its_element": {"Cr 3d": 0.34, "Bi 6s": 0.015, "Bi 6p": 0.38}}, "ground_state": {"method": "r²SCAN", "program": "our DFT code", "energy_above_hull_meV_per_atom": 70, "magnetic_order": "antiferromagnetic"}, "notes_on_the_results": {"notes": ["Within 1.5 eV of the Fermi level the density of states, per eV and atom and averaged over about 0.1 eV, is highest (0.56) at −1.45 eV. Within 1.5 eV of the Fermi level it is lowest (0.34) at +0.15 eV.", "The rest of the states lies in shells that aren't named, such as most elements' outer s, or in no orbital, as between the atoms. At the Fermi level it is so large that the named shells are a poor description. Most metals' empty p shells aren't projected on, so their neighbours' counts and shares take in part of that weight."]}, "run_times": {"this_property": ["Our DFT code, r²SCAN single point with density of states (32 atoms, 96 k-points, 462-point k-mesh for the density of states, spin-polarised): 17 min on 16 vCPUs (Intel Xeon)."]}}